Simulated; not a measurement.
{"formula": "K4MgW3O12", "space_group": "P-1", "property": "band gap under pressure", "method": {"name": "r²SCAN, from cells of slightly less and more volume with the shape and atoms relaxed, at 0 K", "program": "dft", "known_error": "In our tests of r²SCAN on nine mostly stiff crystals without moments, the gap's dE/d ln V was on average 1.0 eV from the measured one and its dE/dP 7 meV per GPa, though a soft crystal's error per GPa can be many times that."}, "notes": ["The slopes leave out spin–orbit coupling, which can change them.", "The remaining notes are on the crystal's structure and ground state.", "In a wide-gap oxide of Ti, V, Nb, Ta, Mo or W, the gap in r²SCAN is typically 0 to 15% below the measured edge of absorption, by our tests."], "caution": "Some of these results are doubtful; see the notes after them.", "values": {"gap_slope_with_pressure_meV_per_GPa": null, "gap_slope_with_log_volume_eV": null, "least_direct_gap_slope_with_log_volume_eV": -1.71, "hydrostatic_bulk_modulus_GPa": 24.9}, "structure": {"cell": {"a": 7.791, "b": 9.92, "c": 9.964, "alpha": 93.2, "beta": 106.26, "gamma": 105.86}, "sites": [["K", "1a", 0, 0, 0], ["K", "1d", 0.5, 0, 0], ["K", "2i", 0.1422, 0.5635, 0.8843], ["K", "2i", 0.2451, 0.5269, 0.4717], ["K", "2i", 0.2817, 0.2401, 0.7774], ["Mg", "2i", 0.3395, 0.1222, 0.4512], ["W", "2i", 0.1162, 0.8516, 0.6088], ["W", "2i", 0.2616, 0.8151, 0.2554], ["W", "2i", 0.3809, 0.3585, 0.1906], ["O", "2i", 0.0543, 0.6973, 0.272], ["O", "2i", 0.1123, 0.1472, 0.4956], ["O", "2i", 0.1045, 0.6739, 0.6296], ["O", "2i", 0.1764, 0.9494, 0.7778], ["O", "2i", 0.2041, 0.4422, 0.1411], ["O", "2i", 0.2571, 0.9954, 0.268], ["O", "2i", 0.2672, 0.7825, 0.0814], ["O", "2i", 0.2965, 0.9237, 0.5294], ["O", "2i", 0.3404, 0.2171, 0.0563], ["O", "2i", 0.387, 0.3017, 0.3603], ["O", "2i", 0.4001, 0.5137, 0.7854], ["O", "2i", 0.4659, 0.7807, 0.3676]], "relaxed_in": "r²SCAN", "starting_structure": "a measured one from the Crystallography Open Database"}, "ground_state": {"method": "r²SCAN", "program": "dft", "energy_above_hull_meV_per_atom": 4, "band_gap_eV": 5.39, "band_gap_with_spin_orbit_eV": 5.38, "magnetic_order": "none"}, "notes_on_the_results": {"notes": ["With 2% less and more volume (steps of 0.02 in ln V), and the shape and atoms relaxed, the pressure changes by +0.52 and −0.48 GPa, which is a bulk modulus of 24.9 GPa. Each 1% of volume changes a by 0.52%, b by 0.47% and c by 0.16%, and the angles too.", "The r²SCAN gap changes by +26 meV when squeezed and by −35 meV when stretched. Those make no single slope. The squeezed side alone gives a dE/d ln V of −1.32 eV and the stretched side −1.73, and neither counts as a result.", "The least direct gap changes by +33 meV when squeezed and by −36 meV when stretched, so its dE/d ln V is −1.71 eV and its dE/dP is 68.6 meV per GPa."]}, "run_times": {"this_property": ["r²SCAN relaxation in a fixed cell, 11 runs (40 atoms, 60 k-points): from 31 s (1 step) to 76 s (6 steps) on 16 vCPUs (AMD EPYC), summing to 9.6 min.", "r²SCAN single point with band energies, 3 runs (40 atoms, 18 k-points, bands at 65 k-points): 26 to 43 s each on 16 vCPUs (AMD EPYC), summing to 95 s.", "Together these used 3.0 vCPU-hours."]}}